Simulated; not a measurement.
{"subject": "Diffusion of one B adatom on Ni(111)", "series": ["Adatoms on Ni(111), in which the adatom changes", "B adatoms on metals' close-packed faces, in which the substrate's metal changes"], "substrate": "The cell has Ni₆₄ and one adatom, in 10.05 × 10.05 Å at 60°, and is 22.0 Å high. It was cut from the fcc crystal (a = 3.554 Å in RPBE), with close-packed rows along x, and its lowest 32 atoms are held. In RPBE the slab's moments of over 0.3 μB are all parallel. The clean slab was relaxed in each semilocal method, also from one random shake, which found nothing lower by over 0.02 eV. No other reconstruction was tried, whatever the real face does.", "method": {"RPBE": "Plane-wave PAW in the DFT code, with a cutoff of 420 eV (the middle of a smooth one), 3 × 3 k-points centred on Γ, Gaussian smearing of 0.15 eV extrapolated to zero, and a dipole correction. Spin is collinear, with a free moment. Each site and saddle is converged to 0.03 eV/Å on DFT's own forces, and each saddle's DFT curvature along its path is negative or nearly zero, unless a doubt says otherwise. Forces had an SCF tolerance of 1e-6 eV an atom, which is looser than the default. Each energy had the default, and the program's search for lower electronic states. In a magnetic slab that search keeps the order of the slab's moments.", "r²SCAN+rVV10": "Converged in the same way at its own lattice constant (-2.5%), with a cutoff of 510 eV. Its points began at RPBE's, and it had no search of its own for other sites or paths.", "search": "The learned potential PET-OMat-S v1.0.0, corrected to this case's 8 RPBE points, proposed the structures. From 6 unlike places it found 2 sites and traced 2 paths between sites. Exchange with the surface's atoms isn't covered. Every energy here is DFT's, but which sites a saddle joins, and the stability of each point in other directions, rest on that corrected potential.", "left_out": "The energies have no zero-point or thermal part, and no spin–orbit coupling. The cell is neutral, and the surface has no defects but those named."}, "known_errors": ["Against 87 measured barriers on flat faces, mostly of metals, r²SCAN+rVV10's median error is 26% (0.08 eV), more often too high than too low, which misses our mark of 20%. Between cases that share an adatom or a substrate and differ by over 0.1 eV, it has the right order in 169 of 186 pairs, with a mean error of 47% of the mean difference. The measurements have errors too, and those of different laboratories sometimes differ severalfold. On the 67 that all three have, the median errors are 25% in r²SCAN+rVV10, 26% in PBEsol and 19% in RPBE.", "Against 26 measured adsorption energies of metal atoms, nearly all on metals, r²SCAN+rVV10's median error is 26% (0.53 eV; always guessing the measured median gives 15%), and it binds too strongly in 21. That misses our mark of 10%.", "A harder search from other starts, begun on another potential, was made for 24 random cases of this sort. It changed none of 31 barriers by over 0.03 eV, and 2 more had a value in only one of the searches. Rearranged structures are only met by chance, and it met one over 0.1 eV below the usual search's lowest in 1 of those cases. In one its lowest site was 1.6 eV (20%) higher.", "In 15 random cases on flat metals, two more layers with a finer k-mesh and more vacuum changed barriers by a mean of 0.01 eV (2% of their mean size) and at most 0.03 eV, and adsorption energies by a mean of 0.04 eV (1% or less of their mean size) and at most 0.14 eV. In 1 case the larger cell gave no barrier. In one more the two cells' lowest sites were unlike structures, 2.8 eV apart.", "In 11 random cases on flat metals, a wider cell changed barriers by a mean of 0.01 eV (3% of their mean size) and at most 0.07 eV, and adsorption energies by a mean of 0.04 eV (1% of their mean size) and at most 0.11 eV. In one more the two cells' lowest sites were unlike structures, 1.1 eV apart."], "meanings": "An adsorption energy is from the clean slab and the free atom, and is negative where the atom binds. A barrier for hopping is the highest saddle on the lowest route that was found from the adatom's lowest site to a copy of it, less that site's energy. A structure counts as rearranged, and not as a site, if an atom of the slab has left its place, or if the adatom lies over 2 Å below where it would touch the slab from above (by covalent radii).", "doubts": ["Some of these results are doubtful; see the notes after them."], "energies_eV": {"barrier for hopping, in the easiest direction": {"RPBE": 0.194, "r²SCAN+rVV10": 0.234}, "adsorption energy": {"RPBE": -5.345, "r²SCAN+rVV10": -5.768}}, "rates_per_second": {"about": "At 25, 100, 250 and 400 °C, for crossing one copy of that saddle from the site that its barrier counts from, by transition-state theory with no tunnelling or recrossing. Every method takes RPBE's prefactors, which treat the adatom alone, on a held slab, as a quantum harmonic oscillator. The prefactors haven't been checked against measurements, and an error of 0.1 eV in a barrier changes a rate 49-fold at 25 °C and 5.6-fold at 400 °C.", "hopping, in the easiest direction": {"prefactor": "1.1e13, 1.0e13, 1.0e13, 1.0e13 (from vibrations of 13.0, 13.0 and 16.3 THz at the site, and 15.1 and 18.2 THz across the saddle)", "RPBE": "5.5e9, 2.5e10, 1.4e11, 3.6e11", "r²SCAN+rVV10": "1.2e9, 7.1e9, 5.6e10, 1.8e11"}}, "routes_in_RPBE": {"barrier for hopping, in the easiest direction": "Routes of this height span the whole plane. On the corrected potential one of them has 2 moves, of 1.5 and 1.5 Å, and advances by (-2.5, 0.0) Å."}, "sites_and_saddles_in_RPBE": {"lowest site": {"place": "an hcp hollow (above an atom of the second layer)", "nearest_neighbours_A": "3 Ni at 1.87", "height_over_the_clean_slab's_outermost_atom_A": 1.13, "most_displaced_atom_of_the_slab": "Ni, by 0.09 Å", "adatom's_Bader_charge_e": 0.03, "adatom's_Hirshfeld_moment_muB_along_the_top_layer's": -0.03, "change_in_the_work_function_eV": 0.11, "atoms_around_the_adatom_A": "B 0.00 0.00 0.00; Ni 0.00 -1.52 -1.08; Ni -1.32 0.76 -1.08; Ni 1.32 0.76 -1.08; Ni -2.53 -1.46 -1.12; Ni 2.53 -1.46 -1.12; Ni 0.00 2.92 -1.12; Ni 0.00 0.00 -3.16; Ni -3.79 0.73 -1.12; Ni 3.79 0.73 -1.12; Ni 2.52 2.92 -1.12; Ni -1.26 -3.64 -1.12; Ni 1.26 -3.64 -1.12; Ni -2.52 2.92 -1.12; Ni -2.51 0.00 -3.15; Ni -1.26 -2.17 -3.15; Ni 2.51 0.00 -3.15; Ni -1.25 2.17 -3.15; Ni 1.25 2.17 -3.15; Ni 1.26 -2.17 -3.15"}, "saddle of the hop": {"energy_over_the_lowest_site_eV": 0.194, "place": "0.2 Å from a bridge", "nearest_neighbours_A": "2 Ni at 1.82, 1 Ni at 2.05", "height_over_the_clean_slab's_outermost_atom_A": 1.05, "most_displaced_atom_of_the_slab": "Ni, by 0.21 Å", "adatom's_Bader_charge_e": 0.02, "adatom's_Hirshfeld_moment_muB_along_the_top_layer's": -0.04, "change_in_the_work_function_eV": 0.1, "adatom's_rough_share_of_the_motion_along_the_path": 0.68, "atoms_around_the_adatom_A": "B 0.00 0.00 0.00; Ni 0.90 -1.17 -1.06; Ni -0.57 1.37 -1.06; Ni -1.59 -0.92 -0.92; Ni 1.94 1.12 -0.95; Ni 0.79 0.46 -3.07; Ni -0.46 -3.22 -1.05; Ni -3.02 1.21 -1.05; Ni -1.71 0.47 -3.08; Ni -0.45 -1.72 -3.08; Ni 3.35 -1.01 -1.06; Ni 0.80 3.41 -1.06; Ni 2.10 -3.22 -1.05; Ni -1.74 3.42 -1.05; Ni 2.09 -1.72 -3.11; Ni -0.44 2.67 -3.11"}, "other site 1": {"energy_over_the_lowest_site_eV": 0.089, "place": "an fcc hollow (above no atom of the second layer)", "nearest_neighbours_A": "3 Ni at 1.87", "height_over_the_clean_slab's_outermost_atom_A": 1.19, "most_displaced_atom_of_the_slab": "Ni, by 0.09 Å", "adatom's_Bader_charge_e": 0.03, "adatom's_Hirshfeld_moment_muB_along_the_top_layer's": -0.04, "change_in_the_work_function_eV": 0.11, "atoms_around_the_adatom_A": "B 0.00 0.00 0.00; Ni 1.30 -0.75 -1.12; Ni -1.30 -0.75 -1.12; Ni 0.00 1.50 -1.12; Ni 0.00 -2.92 -1.18; Ni 2.53 1.46 -1.18; Ni -2.53 1.46 -1.18; Ni 1.25 0.72 -3.21; Ni 0.00 -1.45 -3.21; Ni -1.25 0.72 -3.21; Ni 1.26 3.64 -1.19; Ni -3.78 -0.73 -1.19; Ni 2.52 -2.91 -1.19; Ni 3.78 -0.73 -1.19; Ni -2.52 -2.91 -1.19; Ni -1.26 3.64 -1.19"}}, "clean_surface": {"work_function_eV": {"RPBE": 4.86, "r²SCAN+rVV10": 4.98}, "top_layer's_d_band_centre_from_the_Fermi_level_eV": {"RPBE": {"Ni": -1.41}}, "largest_Hirshfeld_moment_of_an_atom_muB": {"RPBE": 0.71, "r²SCAN+rVV10": 0.84}}, "free_atom": {"moment_muB": {"RPBE": 1.0, "r²SCAN+rVV10": 1.0}}, "notes_on_the_results": {"doubts": ["For the lowest site and saddle of the hop, the program warned in r²SCAN+rVV10 that it couldn't confirm the electronic state as the lowest."]}, "run_times": ["r²SCAN+rVV10 relaxation of a bulk metal in the DFT code (1 atoms): 9 s on 8 vCPUs (AMD EPYC).", "r²SCAN+rVV10 relaxation of a clean slab (64 atoms): 390 s on 16 vCPUs (AMD EPYC).", "RPBE relaxation of a bulk metal in the DFT code (1 atoms): 8 s on 8 vCPUs (AMD EPYC).", "RPBE relaxation of a clean slab, 2 runs (64 atoms): 31 to 157 s each on 16 vCPUs (AMD EPYC).", "search for sites and paths on the learned potential PET-OMat-S v1.0.0 (65 atoms): 53 s on 8 vCPUs (AMD EPYC).", "RPBE single points that steer the search in the DFT code, 2 runs (65 atoms): 95 to 128 s each on 16 vCPUs (AMD EPYC).", "search for sites and paths on the learned potential PET-OMat-S v1.0.0, corrected to the DFT points so far, 3 runs (65 atoms): 68 to 182 s each on 8 vCPUs (AMD EPYC).", "RPBE points that settle a minimum, and its search for lower states, in the DFT code, 2 runs (65 atoms): 128 to 327 s each on 16 vCPUs (AMD EPYC, Intel Xeon).", "RPBE points that settle a saddle, and its search for lower states, in the DFT code (65 atoms): 201 s on 16 vCPUs (AMD EPYC).", "RPBE single point of a clean slab, with the search for lower states, in the DFT code (64 atoms): 146 s on 16 vCPUs (AMD EPYC).", "RPBE states of a free atom in the DFT code (1 atoms): 189 s on 8 vCPUs (Intel Xeon).", "RPBE single points for the adatom's vibrations in the DFT code, 2 runs (65 atoms): 363 to 1,372 s each on 16 vCPUs (AMD EPYC 9755, Intel Xeon).", "r²SCAN+rVV10 single point of a clean slab, with the search for lower states, in the DFT code (64 atoms): 299 s on 16 vCPUs (AMD EPYC).", "r²SCAN+rVV10 states of a free atom in the DFT code (1 atoms): 610 s on 8 vCPUs (Intel Xeon).", "r²SCAN+rVV10 points that settle a minimum, and its search for lower states, in the DFT code, 2 runs (65 atoms): 860 to 1,001 s each on 16 vCPUs (Intel Xeon).", "r²SCAN+rVV10 points that settle a saddle, and its search for lower states, in the DFT code (65 atoms): 1,167 s on 16 vCPUs (AMD EPYC)."]}